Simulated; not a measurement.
{"formula": "Ti2Pt2Zn", "space_group": "P4/mbm", "property": "relaxed structure and formation energy", "method": {"name": "r²SCAN", "program": "dft", "known_error": "On alloys and other crystals with few anions or none in our tests, it missed measured formation enthalpies by 0.05 eV per atom and volumes by 1.5% on average. Its competing phases and elements may have used any of our builds. Put on one zero, their energies agreed within 0.13 meV per atom in nine of ten, but about one magnetic run in fifty ended in another state."}, "notes": ["A learned potential took the relaxation's first steps, and DFT finished it. No distortion of lower symmetry was looked for, except any that an order of spins or orbitals brings, so the crystal may be unstable against one.", "The values with spin–orbit coupling rest on a further run, with no atom moved. All the others leave it out.", "The hull is built from a list of measured and predicted phases of these elements, in the same method. Most of those were relaxed by a learned potential and then loosely by DFT, which in a few left the potential's cell as it was.", "In our tests the cohesive energies of 22 transition metals missed by 0.4 eV per atom on average, and a compound carries its elements' errors in proportion.", "The states at the Fermi level are averaged over about 0.1 eV.", "The formation energy is relative to ω-Ti (lower in r²SCAN than its usual form), fcc Pt and hcp Zn.", "Our list of phases has no other structure of this formula, so none was compared."], "values": {"formation_energy_eV_per_atom": -0.783, "energy_above_hull_meV_per_atom": 91, "cohesive_energy_eV_per_atom": 5.22, "band_gap_eV": 0.0, "states_at_fermi_level_per_eV_per_atom": 0.41, "unenhanced_sommerfeld_coefficient_mJ_per_K2_per_mol_of_atoms": 0.98, "density_g_per_cm3": 11.31, "volume_Å3_per_atom": 16.18, "magnetic_order": "none", "formation_energy_with_spin_orbit_eV_per_atom": -0.776, "band_gap_with_spin_orbit_eV": 0.0, "states_at_fermi_level_with_spin_orbit_per_eV_per_atom": 0.39, "dimensions_of_bonding": 3, "is_polar": false, "nearest_neighbours_Å": {"Ti–Pt": 2.56, "Pt–Zn": 2.84}, "neighbours": {"Ti": "6 Pt (2 at 2.56 and 4 at 2.68 Å), 2 Ti at 3.05 Å and 4 Zn at 3.11 Å", "Pt": "6 Ti (2 at 2.56 and 4 at 2.68 Å), 3 Pt (1 at 2.75 and 2 at 3.05 Å) and 2 Zn at 2.84 Å", "Zn": "4 Pt at 2.84 Å, 2 Zn at 3.05 Å and 8 Ti at 3.11 Å"}, "lowest_mixture_of_other_formulas": [{"formula": "TiPtZn", "space_group": "Cmcm", "share_of_atoms": 0.6, "formation_energy_eV_per_atom": -0.786, "structure_is_by_analogy": true}, {"formula": "TiPt", "space_group": "P2_1/m", "share_of_atoms": 0.4, "formation_energy_eV_per_atom": -1.005, "structure_is_by_analogy": true}], "energy_above_that_mixture_meV_per_atom": 91}, "structure": {"cell": {"a": 7.281, "c": 3.052}, "sites": [["Ti", "4g", 0.1672, 0.6672, 0], ["Pt", "4h", 0.3664, 0.8664, 0.5], ["Zn", "2b", 0, 0, 0.5]], "relaxed_in": "r²SCAN", "before_relaxation": {"source": "a calculated one from the Alexandria database", "space_group": "P4/mbm", "cell": {"a": 7.344, "c": 3.057}, "sites": [["Ti", "4g", 0.1673, 0.6673, 0], ["Pt", "4h", 0.3668, 0.8668, 0.5], ["Zn", "2b", 0, 0, 0.5]]}}, "notes_on_the_results": {"notes": ["No lower state came from starting with parallel spins."]}, "run_times": {"relaxation_and_ground_state": ["The learned potential PET-MAD, first guess at the structure, which DFT may not use (10 atoms): 12 s on 4 vCPUs (Intel Xeon).", "r²SCAN single point, 5 runs (10 atoms): from 11 s (192 k-points, light settings) to 20 s (550 k-points) on 4 vCPUs, summing to 76 s.", "r²SCAN relaxation (10 atoms, 216 k-points, 6 steps): 24 s on 4 vCPUs (AMD EPYC).", "r²SCAN single point with band energies (10 atoms, 256 k-points, bands at 158 k-points): 32 s on 16 vCPUs (Intel Xeon).", "r²SCAN single point with density of states (10 atoms, 108 k-points, 864-point k-mesh for the density of states): 27 s on 4 vCPUs (AMD EPYC).", "r²SCAN+SOC single point with density of states (10 atoms, 108 k-points, 864-point k-mesh for the density of states): 20 s on 16 vCPUs (AMD EPYC).", "Together these used 23 vCPU-minutes."]}}